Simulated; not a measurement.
{"material": "amorphous Si₆₇C₂₅O₈ at 2.517 g/cm³", "family": "covalent amorphous films", "design": {"base": "Si", "second": "C", "second_percent": 25, "third": "O", "third_percent": 8, "fourth": null, "fourth_percent": 0, "packing": 102}, "nominal_atomic_percent": {"C": 25.0, "O": 8.0, "Si": 67.0}, "method": "One cell of this glass, which learned potentials quenched from the melt and DFT then relaxed. One cell's values scatter about the glass's. Springs hindered gas molecules from forming while it was hot, and O from bonding to C or H. The density is an input. So fast a quench leaves far more dangling bonds than a real film has, and the composition may really crystallise or unmix. VASP then calculated the cells in r²SCAN+rVV10 at one k-point, without spin. A cell counts as relaxed if no force is over 0.15 eV/Å. A learned potential proposes how the ions follow a strain or a field, and directions in which it slides are pinned. That can leave one cell's modulus a fifth too high. The moduli are Voigt's averages, an upper bound. Neighbours are counted within 0.4 Å of the sum of their covalent radii but not across four-membered rings, and their means are over the atoms other than hydrogen. The mean bond length averages each kind of bond's median, and leaves out bonds to hydrogen. The formation energy is from the elements' crystals and molecules, whose runs had their own cutoff and k-meshes, with no correction. The electrons' responses are plain r²SCAN's. The spectrum is of independent electrons on a finer mesh, with the empty bands raised by HSE06's shift. The index is at 633 nm, from ε∞ in a finite field, with that spectrum's dispersion. A defect's absorption can pull a cell's index below √ε∞.", "check_against_measurements": {"summary": "Against measurements on deposited films, at their measured densities, this method's mean error, and its root-mean-square error in a change, were: Young's modulus 15% high and 31% (9 cases, and 4 with no value); index 31% high and 76% (10 cases, and 7 with no value); dielectric constant κ 4% low and 23% (13 cases, and 1 with no value). Over amorphous materials of all sorts, they were 1% high and 2% for 50 bond lengths, and 1% high and 13% for 53 coordination numbers. The index did no better than predicting no change. No formation energy or thermal conductivity was compared.", "properties": {"Young's modulus": {"bar": "missed, with an error in a change of 31%, against a bar of 22% and 143% for predicting no change", "least_change_taken_as_resolved": "37%"}, "dielectric constant κ": {"bar": "missed, with an error in a change of 23%, against a bar of 15% and 40% for predicting no change", "least_change_taken_as_resolved": "27%"}, "mean bond length": {"bar": "missed, with an error in a change of 2.7% among films, against a bar of 2% and 22% for predicting no change", "least_change_taken_as_resolved": "4%"}, "mean coordination number": {"bar": "missed, with an error in a change of 13% (15% among films), against a bar of 10% and 69% for predicting no change", "least_change_taken_as_resolved": "17%"}}, "failed": {"refractive index": "an error in a change of 76%, against a bar of 3.5% and 18% for predicting no change"}}, "atoms_in_the_cell": {"C": 25, "O": 8, "Si": 67}, "density_g_per_cm3": 2.517, "youngs_modulus_gpa": 162.732, "mean_coordination": 3.88, "mean_bond_length_angstrom": 2.083, "formation_energy_ev_per_atom": -0.134, "pressure_gpa": -3.854, "static_dielectric_constant": 13.269, "refractive_index": 3.645, "bulk_modulus_gpa": 87.798, "shear_modulus_gpa": 68.312, "electronic_dielectric_constant": 10.192, "hse06_gap_between_levels_at_gamma_ev": 1.186, "failures": [], "structure_from_the_learned_potential": {"cubic_cell_side_angstrom": 11.508, "positions_angstrom": {"C": [[3.56, 1.606, 6.111], [4.755, 7.873, 9.08], [3.6, 9.742, 2.285], [4.036, 10.265, 10.699], [7.157, 1.545, 3.794], [4.159, 10.434, 7.455], [2.662, 9.088, 5.196], [4.684, 1.59, 9.013], [5.695, 0.105, 1.514], [4.176, 2.168, 3.09], [1.862, 0.255, 3.953], [8.135, 1.723, 8.959], [2.991, 4.385, 4.676], [6.451, 0.712, 6.546], [10.296, 1.072, 3.937], [6.856, 9.263, 11.369], [6.669, 3.482, 7.026], [11.266, 4.942, 4.802], [0.741, 2.345, 5.933], [8.45, 10.336, 4.866], [11.111, 9.623, 4.591], [8.63, 10.954, 1.915], [9.216, 10.695, 7.512], [4.447, 7.627, 0.853], [1.058, 2.935, 2.864]], "O": [[6.439, 9.136, 2.588], [4.822, 7.682, 3.951], [1.505, 11.168, 6.752], [2.073, 8.568, 7.825], [6.662, 9.31, 6.954], [4.678, 11.16, 4.467], [6.307, 10.867, 9.166], [0.02, 10.859, 2.061]], "Si": [[9.395, 7.54, 6.1], [5.14, 8.81, 7.374], [4.733, 0.197, 6.19], [9.27, 8.803, 4.008], [2.987, 4.411, 11.168], [10.894, 6.065, 10.758], [11.22, 1.766, 9.201], [1.507, 4.302, 1.617], [2.364, 1.618, 2.63], [5.865, 6.29, 8.94], [1.875, 0.94, 5.714], [10.389, 1.947, 5.647], [4.951, 8.475, 2.507], [4.024, 7.759, 5.433], [7.547, 10.626, 6.48], [2.68, 8.452, 1.232], [9.591, 9.903, 9.189], [6.488, 2.32, 5.448], [0.965, 8.317, 4.69], [0.065, 11.188, 3.67], [3.379, 5.553, 6.123], [4.066, 2.237, 10.754], [8.605, 0.236, 3.626], [8.312, 4.435, 7.325], [9.164, 2.577, 0.912], [3.109, 10.385, 3.912], [2.496, 9.851, 6.89], [2.723, 7.928, 9.246], [4.011, 11.041, 0.927], [9.409, 7.577, 9.656], [9.002, 4.511, 11.044], [10.105, 4.723, 3.256], [6.06, 1.688, 0.514], [7.336, 2.881, 2.44], [4.611, 5.701, 0.883], [7.974, 7.752, 0.037], [11.351, 11.035, 10.483], [5.061, 4.505, 7.465], [9.611, 4.125, 5.416], [3.584, 2.545, 7.788], [4.673, 11.191, 9.155], [11.13, 6.207, 1.629], [2.323, 1.007, 0.38], [6.99, 10.249, 1.466], [9.548, 0.995, 7.76], [1.477, 7.139, 2.726], [8.048, 1.203, 10.792], [11.489, 6.455, 5.889], [1.382, 5.342, 7.511], [4.178, 2.857, 4.818], [8.057, 6.676, 7.892], [3.067, 5.355, 2.984], [1.626, 5.851, 9.764], [6.826, 5.715, 11.169], [5.102, 8.696, 10.844], [10.736, 2.494, 2.712], [5.121, 3.484, 2.005], [2.164, 9.664, 10.746], [9.922, 9.818, 6.039], [5.484, 0.843, 3.19], [9.632, 8.171, 1.712], [1.2, 2.969, 7.694], [10.221, 10.432, 1.129], [9.252, 3.231, 9.127], [6.493, 1.865, 8.099], [1.168, 3.706, 4.62], [7.564, 10.505, 10.206]]}}, "structure_relaxed_by_dft": {"cubic_cell_side_angstrom": 11.508, "positions_angstrom": {"C": [[3.571, 1.613, 6.102], [4.724, 7.833, 9.072], [3.578, 9.754, 2.282], [4.029, 10.265, 10.665], [7.148, 1.469, 3.765], [4.166, 10.43, 7.457], [2.675, 9.091, 5.2], [4.677, 1.593, 9.019], [5.687, 0.103, 1.478], [4.167, 2.125, 3.068], [1.863, 0.253, 3.972], [8.15, 1.727, 8.965], [3.022, 4.387, 4.663], [6.463, 0.696, 6.552], [10.276, 1.057, 3.914], [6.801, 9.262, 11.301], [6.699, 3.474, 7.001], [11.307, 4.94, 4.801], [0.727, 2.338, 5.921], [8.444, 10.305, 4.906], [11.12, 9.634, 4.608], [8.682, 10.698, 1.896], [9.224, 10.696, 7.54], [4.407, 7.635, 0.835], [1.059, 2.909, 2.85]], "O": [[6.402, 9.149, 2.546], [4.819, 7.691, 3.942], [1.511, 11.169, 6.772], [2.045, 8.568, 7.818], [6.683, 9.272, 7.007], [4.684, 11.154, 4.459], [6.322, 10.908, 9.135], [0.078, 10.949, 2.058]], "Si": [[9.466, 7.548, 6.198], [5.135, 8.803, 7.385], [4.739, 0.192, 6.197], [9.291, 8.76, 4.136], [2.997, 4.388, 11.186], [10.874, 6.079, 10.783], [11.24, 1.818, 9.164], [1.534, 4.276, 1.625], [2.359, 1.581, 2.627], [5.86, 6.262, 8.972], [1.879, 0.935, 5.72], [10.365, 1.943, 5.627], [4.915, 8.481, 2.486], [4.032, 7.769, 5.423], [7.539, 10.61, 6.501], [2.641, 8.483, 1.232], [9.603, 9.915, 9.217], [6.499, 2.28, 5.444], [0.973, 8.335, 4.715], [0.077, 11.2, 3.682], [3.419, 5.553, 6.122], [4.062, 2.233, 10.764], [8.606, 0.158, 3.635], [8.343, 4.436, 7.327], [9.158, 2.582, 0.895], [3.089, 10.381, 3.91], [2.504, 9.85, 6.893], [2.687, 7.923, 9.248], [3.994, 11.024, 0.894], [9.414, 7.608, 9.702], [8.971, 4.528, 11.042], [10.14, 4.749, 3.261], [6.078, 1.681, 0.497], [7.311, 2.857, 2.444], [4.51, 5.69, 1.003], [7.934, 7.779, 0.047], [11.446, 11.03, 10.385], [5.09, 4.491, 7.457], [9.633, 4.161, 5.41], [3.593, 2.558, 7.777], [4.67, 11.193, 9.144], [11.299, 5.982, 1.598], [2.302, 0.973, 0.379], [6.938, 10.233, 1.398], [9.549, 1.002, 7.761], [1.41, 7.199, 2.74], [8.068, 1.177, 10.794], [0.031, 6.452, 5.899], [1.419, 5.35, 7.515], [4.194, 2.848, 4.782], [8.073, 6.673, 7.95], [3.021, 5.443, 2.993], [1.616, 5.837, 9.784], [6.786, 5.719, 11.236], [5.06, 8.677, 10.814], [10.73, 2.485, 2.702], [5.092, 3.422, 1.954], [2.156, 9.688, 10.727], [9.956, 9.859, 6.072], [5.46, 0.79, 3.183], [9.313, 8.693, 1.789], [1.206, 2.983, 7.67], [10.381, 10.581, 1.007], [9.267, 3.249, 9.154], [6.5, 1.842, 8.105], [1.194, 3.69, 4.607], [7.554, 10.502, 10.174]]}}, "run_times": ["melt and quenches on learned NEPs in LAMMPS, and an anneal on PET-MAD-S 1.6, 6 runs (100 atoms): 2,447 to 6,080 s each on 4 vCPUs (AMD EPYC, Intel Xeon).", "r²SCAN+rVV10 relaxation in VASP, 6 runs (100 atoms): 476 to 1,399 s each on 16 vCPUs (AMD EPYC).", "r²SCAN response to a field in VASP, 3 runs (100 atoms): 1,345 to 1,698 s each on 16 vCPUs (AMD EPYC, Intel Xeon).", "r²SCAN+rVV10 force constants in VASP, 3 runs (100 atoms): 456 to 840 s each on 16 vCPUs (Intel Xeon).", "r²SCAN+rVV10 elastic constants in VASP, 6 runs (100 atoms): 693 to 1,302 s each on 16 vCPUs (AMD EPYC, Intel Xeon).", "HSE06 levels in VASP, 4 runs (100 atoms): 109 to 190 s each on 16 vCPUs (AMD EPYC, Intel Xeon).", "r²SCAN optical spectrum in VASP, 4 runs (100 atoms): 446 to 565 s each on 16 vCPUs (AMD EPYC, Intel Xeon).", "r²SCAN response to a field in VASP (again, by damped steps, as the Born charges had missed their sum rule) (100 atoms): 5,309 s on 16 vCPUs (AMD EPYC).", "r²SCAN response to a field in VASP, with no result: 91 s on 16 vCPUs (Intel Xeon)."]}